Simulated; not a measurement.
{"formula": "PbUSn2S6", "space_group": "R3", "property": "effective masses", "method": {"name": "r²SCAN+rVV10 without spin–orbit coupling or phonons, as the bare bands' conductivity masses, averaged over each edge's carriers at 300 K", "program": "The DFT code and BoltzTraP2 26.3.1"}, "notes": ["A carrier's mass is the harmonic mean over directions.", "The distance to the next band is the least at one k-point, among the states within 0.1 eV of the edge.", "A density-of-states mass gives the effective density of states at 300 K, and can lie under the conductivity mass where a band isn't parabolic.", "Values are capped at 50 mₑ. A heavier mass is only rough, and the interpolation's noise can make it far too light.", "In reality an actinide's 5f bands are much changed by spin–orbit coupling and by correlation, which are left out, so the figures for any edge that is made of them are only a rough guide.", "Coordinates of k are in the reciprocal axes of the conventional cell.", "The remaining notes are on the crystal's structure and ground state.", "The ground state's two gaps alone don't show whether spin–orbit coupling has inverted the bands.", "Without spin–orbit coupling, the gap in r²SCAN+rVV10 of a compound of Pb, Bi or Po can be far wider than the real one, as it is in PbTe and Bi₂Te₃.", "With spin–orbit coupling a gap in r²SCAN+rVV10 is usually too narrow, unless the bands are inverted, so it needn't be nearer the real one than the gap without."], "caution": "Some of these results are doubtful; see the notes after them.", "structure": {"cell": {"a": 7.084, "c": 18.195}, "sites": [["Pb", "3a", 0, 0, 0], ["U", "3a", 0, 0, 0.4869], ["Sn", "3a", 0, 0, 0.2854], ["Sn", "3a", 0, 0, 0.7961], ["S", "9b", 0.0033, 0.3793, 0.2241], ["S", "9b", 0.0155, 0.7244, 0.3958]], "relaxed_in": "r²SCAN+rVV10", "starting_structure": "a calculated one from the Alexandria database"}, "values": {"electron_mass_mₑ": 37, "electron_masses_by_direction_mₑ": {"in the ab plane": 29, "along c": "over 50"}, "electron_density_of_states_mass_mₑ": 28, "effective_density_of_conduction_states_at_300_K_per_cm3": 3.7e+21, "conduction_bottom_at": "near k = (0.58, −0.56, 0.56)", "distance_to_the_next_conduction_band_eV": 0.13, "hole_mass_mₑ": 2.0, "hole_masses_by_direction_mₑ": {"in the ab plane": 1.5, "along c": 4.9}, "hole_density_of_states_mass_mₑ": 1.9, "effective_density_of_valence_states_at_300_K_per_cm3": 6.8e+19, "valence_top_at": "zone-boundary point k = (0, 0, 1.5)", "distance_to_the_next_valence_band_eV": 0.12}, "ground_state": {"method": "r²SCAN+rVV10", "program": "dft", "energy_above_hull_meV_per_atom": 153, "magnetic_order": "none"}, "notes_on_the_results": {"notes": ["Electrons, whose edge lies at a point near k = (0.58, −0.56, 0.56): 28.9 mₑ in the ab plane and 79 along c, with a harmonic mean of 36.6. Their density-of-states mass, with all bands and valleys, is 28.0 mₑ. At the edge's own wavevector, the next band lies 0.20 eV higher. Among the states within 0.1 eV of the edge, that vertical distance falls to about 0.13 eV.", "HSE06 puts the conduction bottom at zone-boundary point k = (0, 0.5, 1), so the electrons' masses may differ from these."], "on_the_method": {"known_error": "We have no test on bands as narrow as its electrons', whose masses depend strongly on the functional, and whose real carriers often hop as small polarons."}}, "run_times": {"this_property": ["r²SCAN+rVV10 single point with band energies, 5 runs (10 atoms, 98 k-points): from 9 s (bands at 40 k-points) to 32 s (bands at 320 k-points) on 16 vCPUs, summing to 89 s.", "r²SCAN+rVV10 single point with band energies (10 atoms, 98 k-points, bands at 1 k-point): 16 s on 4 vCPUs (Intel Xeon).", "BoltzTraP2, band interpolation and Boltzmann transport (10 atoms, 6 bands, 280 irreducible k-points): 4 s on 4 vCPUs (AMD EPYC).", "Together these used 25 vCPU-minutes."]}}